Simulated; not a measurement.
{"formula": "CoPt2", "space_group": "P-3m1", "property": "optical response and colour of a metal", "method": {"name": "r²SCAN", "program": "dft", "known_error": "In our tests on 21 metals, its reflectance near 633 nm missed the measured one by 4 percentage points in the median, but by 19 to 28 in copper, TiN and AuAl₂, and in an earlier test by 38 in VN."}, "notes": ["The spectrum is that of independent particles, without local fields or spin–orbit coupling. The free electrons' damping isn't calculated, but taken as 0.1 eV. The transitions between bands are smeared by 0.1 eV, and their lifetimes, which would smooth peaks and dips, are left out.", "A reflectance is a flat surface's at normal incidence, and the colour is that of its mirror reflection in daylight. They and ε are means over polarisations. The film is free-standing and has that mean ε, and the sunlight is AM1.5G. The sphere is far smaller than the wavelength, and a value for a range is a mean over photon energy.", "These are the figures of the magnetic order that is given, and can change much with that order. The plasma energy and colour can be far off if the moments are false.", "The lowest plasmon is taken as the first energy at which ε₁ rises through zero with an ε₂ under 2, or under 5 if that zero is sharp.", "The remaining notes are on the crystal's structure and ground state.", "r²SCAN puts the magnetic metals Cr, Fe and Co too low in energy beside many of their compounds, so one that has been made can seem unstable, most of all where that element is among its competing phases.", "r²SCAN can give a metal moments that are too large, or that the real one lacks, and can choose the wrong order."], "caution": "The crystal's structure or ground state is in some doubt; see the notes after the results.", "values": {"unscreened_plasma_energy_of_free_electrons_eV": 6.68, "least_unscreened_plasma_energy_over_polarisations_eV": 2.58, "polarisation_of_plasmon_and_onset": "across c", "lowest_plasmon_eV": null, "interband_onset_eV": null, "reflectance_percent": {"450 nm": 64, "550 nm": 71, "633 nm": 70, "650 nm": 70}, "permittivity_at_633_nm": {"ε1": -12, "ε2": 25}, "interband_ε2": {"0.5 eV": 82, "0.75 eV": 75, "1 eV": 48, "1.25 eV": 35, "1.5 eV": 31, "2 eV": 24, "3 eV": 15, "5 eV": 5.6}, "plasmonic_quality_−ε1/ε2_at_633_nm": 0.48, "colour_CIELAB": {"L*": 87, "a*": -2, "b*": 5, "C*": 5}, "sunlight_absorbed_by_an_opaque_piece_percent": 27, "daylight_through_a_10_nm_film_percent": 17, "width_of_hyperbolic_range_eV": 0.0, "absorption_of_a_small_sphere_in_water_um2_per_um3": {"400 to 700 nm": 12, "700 to 1350 nm": 2.7}, "mean_interband_ε2_from_800_to_2500_nm": 52}, "structure": {"cell": {"a": 2.715, "c": 6.654}, "sites": [["Co", "1a", 0, 0, 0], ["Pt", "2d", "1/3", "2/3", 0.3143]], "relaxed_in": "r²SCAN", "starting_structure": "a calculated one from the Alexandria database"}, "ground_state": {"method": "r²SCAN", "program": "dft", "energy_above_hull_meV_per_atom": 40, "magnetic_order": "antiferromagnetic"}, "notes_on_the_results": {"notes": ["The free electrons' plasma energy is 6.68 eV (8.0 across c and 2.6 along c). The plasmon is given for light polarised across c, where the crystal conducts best. That polarisation's ε₁ first rises through zero at 6.40 eV, but with an ε₂ of 3.6 that is too damped to count as a plasmon. With such a loss a zero counts only if its width is under a fifth of its energy, and this one's width is 2.76 eV. That polarisation has no plasmon up to 24 eV.", "For light polarised across c, the ε₂ of the transitions between bands is already over 1 at 0.3 eV, the lowest energy that is looked at, so no onset is given.", "At 633 nm, by axis, ε is −20 + 21i across c and 4.2 + 32i along c. Depending on the polarisation, it reflects 75% across c and 59% along c, a contrast of 16 points.", "The absorption of a small sphere of it in water has no strong, clear peak between 0.5 and 5 eV, but rises to 95 μm² per μm³ by 5 eV. The sphere's plasmon needs ε₁ near −3.5 and a small ε₂.", "From 0.3 eV, the lowest energy that is looked at, to 1.01 eV, ε₁ is negative for one polarisation and positive for another, and that is the widest of several such stretches. But to count as hyperbolic it has to be larger in size than ε₂ in both, and no such range is 0.05 eV wide. Within that stretch it comes nearest at 0.44 eV, where ε is −320 + 162i across c and 35 + 100i along c.", "The remaining notes are on the crystal's structure and ground state.", "The crystal lies 40 meV per atom above another structure of this formula, one from Alexandria in space group I4/mmm."]}, "run_times": {"this_property": ["r²SCAN single point with independent-particle optics (6 atoms, 2,304 k-points, 115 bands, k·p interpolation between the k-points, spin-polarised): 88 s on 16 vCPUs (AMD EPYC)."]}}